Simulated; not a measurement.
{"formula": "NiRh4Ir2Pt2", "space_group": "C2/m", "property": "altermagnetism and spin splitting", "method": {"name": "r²SCAN", "program": "dft", "known_error": "Its classing of a given order agreed with a second analysis for all 137 antiferromagnets in our tests, so it is as sure as the calculated order and structure."}, "notes": ["In the calculated order, spins are parallel out to 3.82 Å, and opposed in all of the Ni–Ni pairs at 6.04 Å and in half at 7.14 Å. The real crystal's pattern can be another.", "The values leave out spin–orbit coupling.", "The remaining notes are on the crystal's structure and ground state.", "r²SCAN can give a metal moments that are too large, or that the real one lacks, and can choose the wrong order."], "values": {"is_altermagnet": false, "largest_spin_moment_within_a_sphere_μB": 0.88}, "structure": {"cell": {"a": 11.446, "b": 3.817, "c": 6.041, "beta": 108.55}, "sites": [["Ni", "2a", 0, 0, 0], ["Rh", "4i", 0.2177, 0, 0.3248], ["Rh", "4i", 0.4442, 0, 0.6784], ["Ir", "4i", 0.3335, 0, 0.0025], ["Pt", "4i", 0.1111, 0, 0.6687]], "relaxed_in": "r²SCAN", "starting_structure": "a calculated one from the Alexandria database"}, "ground_state": {"method": "r²SCAN", "program": "dft", "energy_above_hull_meV_per_atom": 57, "magnetic_order": "antiferromagnetic"}, "notes_on_the_results": {"notes": ["It isn't an altermagnet, since a translation takes one spin's atoms to the other's, which makes the two spins' bands the same at every k-point. None of the orders that were searched is one."]}}